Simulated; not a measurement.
{"formula": "Fe2Pd5Pt", "space_group": "Pbam", "property": "electric field gradients and quadrupole couplings", "method": {"name": "r²SCAN", "program": "our DFT code", "known_error": "These runs use our DFT code's usual PAW data, as the ground state did."}, "notes": ["The gradients are for atoms at rest. Vzz is the tensor's principal value of largest size. A coupling is the size of eQVzz/h, for the isotope's tabulated quadrupole moment Q (Stone, IAEA, INDC(NDS)-0833, 2021). A site's number counts its element's sites in the structure's order.", "Spin–orbit coupling is left out, which can move the gradients at and beside Pt. In our tests it moved some heavy elements' by next to nothing, and Bi's in Bi₂Se₃ by over half.", "We haven't compared a gradient at Pt with measurement, so the known error doesn't cover it.", "The gradients are those of the magnetic state, whose order, uneven filling of the orbitals or slight distortion can give a site a gradient or an asymmetry that the structure's symmetry forbids. Where it makes a site's atoms differ, the largest is given. An NQR line leaves out the hyperfine field of that order, which would split it.", "The remaining notes are on the crystal's structure and ground state.", "r²SCAN puts the magnetic metals Cr, Fe and Co too low in energy beside many of their compounds, so one that has been made can seem unstable, most of all where that element is among its competing phases.", "r²SCAN can give a metal moments that are too large, or that the real one lacks, and can choose the wrong order."], "caution": "Some of these results are doubtful; see the notes after them.", "structure": {"cell": {"a": 5.471, "b": 10.946, "c": 3.857}, "sites": [["Fe", "4g", 0.2453, 0.3761, 0], ["Pd", "2b", 0, 0, 0.5], ["Pd", "4g", 0.2473, 0.1258, 0], ["Pd", "4h", 0.004, 0.7502, 0.5], ["Pt", "2d", 0, 0.5, 0.5]], "relaxed_in": "r²SCAN", "starting_structure": "a calculated one from the Alexandria database"}, "values": {"sites": {"Fe": {"Vzz_1e21_V_per_m2": 0.86, "asymmetry": 0.2}, "Pd1": {"Vzz_1e21_V_per_m2": -2.9, "asymmetry": 0.08, "isotope": "105Pd", "quadrupole_coupling_size_MHz": 46.3, "highest_NQR_line_MHz": 13.9}, "Pd2": {"Vzz_1e21_V_per_m2": -2.75, "asymmetry": 0.1, "isotope": "105Pd", "quadrupole_coupling_size_MHz": 43.9, "highest_NQR_line_MHz": 13.2}, "Pd3": {"Vzz_1e21_V_per_m2": -2.74, "asymmetry": 0.06, "isotope": "105Pd", "quadrupole_coupling_size_MHz": 43.7, "highest_NQR_line_MHz": 13.1}, "Pt": {"Vzz_1e21_V_per_m2": -4.79, "asymmetry": 0.26, "Vzz_axis": "at 89° to its shortest bond (to Fe)"}}}, "ground_state": {"method": "r²SCAN", "program": "our DFT code", "energy_above_hull_meV_per_atom": 6, "magnetic_order": "ferromagnetic"}, "notes_on_the_results": {"notes": ["By Löwdin's projections in our DFT code, Pt's d orbitals hold 9.08 electrons, and dxy + dx²−y² − (dxz + dyz)/2 − dz² is +0.02, with z along the axis of Vzz. These counts move charge from anions to cations, so they compare only between sites with like neighbours, and to about 0.03 electron. A positive imbalance makes Vzz more positive, but uneven p orbitals, which aren't counted, often outweigh it.", "The gradient at Pd1, Pd2, Pd3 and Pt is what is left of large parts that cancel. In our repeats of gradients over 0.3 × 10²¹ V/m² that passed our other checks, our DFT code's and VASP's sizes differed by over a quarter at 3 of 36 sites of Pd.", "At Fe, Pd1, Pd2 and Pd3, a coarser mesh of k-points may change the gradient by up to a quarter, or by 0.04 × 10²¹ V/m² where it is small."]}, "run_times": {"this_property": ["Our DFT code, r²SCAN single point with electric field gradients (16 atoms, 840 k-points, spin-polarised): 4.0 min on 16 vCPUs (Intel Xeon).", "Our DFT code, r²SCAN single point with electric field gradients on a coarser k-mesh as a check (16 atoms, 420 k-points, spin-polarised): 1.8 min on 16 vCPUs (Intel Xeon).", "Our DFT code, r²SCAN single point (16 atoms, 420 k-points, spin-polarised): 70 s on 16 vCPUs (AMD EPYC).", "Together these used 1.8 vCPU-hours."]}}